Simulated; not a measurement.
{"formula": "AgCu2TeS", "space_group": "P2_1/m", "property": "plasma frequency and Fermi velocity", "method": {"name": "r²SCAN", "program": "The DFT code and BoltzTraP2 26.3.1", "known_error": "In our tests on 28 metals, its plasma frequencies missed the measured ones by 13% in the median and were mostly too high, most of all in the magnets Fe and FeSn, at 1.7 and 2.6 times the measured."}, "notes": ["BoltzTraP2 interpolated the bands from 300 irreducible k-points. The sums over the Fermi surface are at 300 K, without spin–orbit coupling. The plasma frequency is Drude's, unscreened. All electrons are taken to have one mean free path λ, which isn't calculated. Correlations that make electrons heavier are left out."], "values": {"plasma_frequency_eV": 2.71, "rms_fermi_velocity_1e5_m_per_s": 3.3, "resistivity_times_mean_free_path_1e-16_ohm_m2": 24.2, "lowest_plasma_frequency_eV": 1.8, "highest_plasma_frequency_eV": 3.19, "resistivity_times_mean_free_path_along_best_axis_1e-16_ohm_m2": 17.3, "resistivity_times_mean_free_path_along_worst_axis_1e-16_ohm_m2": 50.4}, "structure": {"cell": {"a": 6.098, "b": 3.982, "c": 7.896, "beta": 91.88}, "sites": [["Ag", "2e", 0.1434, 0.25, 0.3661], ["Cu", "2e", 0.4934, 0.25, 0.6232], ["Cu", "2e", 0.5001, 0.25, 0.1427], ["Te", "2e", 0.7765, 0.25, 0.8975], ["S", "2e", 0.7246, 0.25, 0.3821]], "relaxed_in": "r²SCAN", "starting_structure": "a calculated one from the Alexandria database"}, "ground_state": {"method": "r²SCAN", "program": "dft", "energy_above_hull_meV_per_atom": 65, "magnetic_order": "none"}, "notes_on_the_results": {"notes": ["The plasma frequency is 3.19 eV along b, 2.93 at 6° from c and 1.80 at 6° from the normal to the bc plane, with a root mean square of 2.71. On their own k-mesh, these sums have 0.49 states per eV and atom at the Fermi level.", "The resistivity times λ is 17.3 × 10⁻¹⁶ Ω m² along b, 21.5 at 8° from c and 50.4 at 8° from the normal to the bc plane, with a harmonic mean of 24.2."]}, "run_times": {"this_property": ["r²SCAN single point with band energies, 3 runs (10 atoms, 240 k-points): from 11 s (bands at 116 k-points) to 15 s (bands at 320 k-points) on 16 vCPUs (AMD EPYC), summing to 40 s.", "BoltzTraP2, band interpolation and Boltzmann transport, 2 runs (10 atoms, 6 bands): 4 s (116 irreducible k-points) and 4 s (300 irreducible k-points) on 4 vCPUs (AMD EPYC).", "Together these used 11 vCPU-minutes."]}}